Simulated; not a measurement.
{"formula": "Ag2CdSnS4", "space_group": "Pmn2_1", "property": "effective masses", "method": {"name": "r²SCAN+rVV10 without spin–orbit coupling or phonons, as the bare bands' conductivity masses, averaged over each edge's carriers at 300 K", "program": "The DFT code and BoltzTraP2 26.3.1"}, "notes": ["A carrier's mass is the harmonic mean over directions.", "The distance to the next band is the least at one k-point, among the states within 0.1 eV of the edge.", "The remaining notes are on the crystal's structure and ground state.", "r²SCAN+rVV10 puts Cu's and Ag's filled d levels too high, so such a compound's gap is typically 0.6 to 1.1 eV too narrow, and can close."], "caution": "Some of these results are doubtful; see the notes after them.", "structure": {"cell": {"a": 7.993, "b": 7.169, "c": 6.752}, "sites": [["Ag", "4b", 0.2461, 0.1727, 0], ["Cd", "2a", 0, 0.3463, 0.4821], ["Sn", "2a", 0, 0.6691, 0.9857], ["S", "2a", 0, 0.3555, 0.8596], ["S", "2a", 0, 0.6725, 0.3424], ["S", "4b", 0.2433, 0.838, 0.8715]], "relaxed_in": "r²SCAN+rVV10", "starting_structure": "a calculated one from the Open Quantum Materials Database"}, "values": {"electron_mass_mₑ": 0.15, "electron_masses_by_direction_mₑ": {"along c": 0.14, "along a": 0.15, "along b": 0.16}, "electron_density_of_states_mass_mₑ": 0.14, "effective_density_of_conduction_states_at_300_K_per_cm3": 1.3e+18, "conduction_bottom_at": "Γ", "distance_to_the_next_conduction_band_eV": 1.08, "hole_mass_mₑ": 0.79, "hole_masses_by_direction_mₑ": {"along a": 0.34, "along c": 2.0, "along b": 2.8}, "hole_density_of_states_mass_mₑ": 1.2, "effective_density_of_valence_states_at_300_K_per_cm3": 3.1e+19, "valence_top_at": "Γ", "distance_to_the_next_valence_band_eV": 0.11}, "ground_state": {"method": "r²SCAN+rVV10", "program": "dft", "energy_above_hull_meV_per_atom": 8, "magnetic_order": "none"}, "notes_on_the_results": {"notes": ["The gap of these bands, 0.71 eV, is well under HSE06's with spin–orbit coupling, 1.41, so a light band's mass is probably too light."], "on_the_method": {"known_error": "These bands' gap is far from HSE06's, which our tests don't cover, and a light band's mass can then be off by a factor of two or more."}}, "run_times": {"this_property": ["r²SCAN+rVV10 single point with band energies, 6 runs (16 atoms, 72 k-points): from 13 s (bands at 36 k-points) to 51 s (bands at 320 k-points) on 16 vCPUs (AMD EPYC), summing to 3.4 min.", "BoltzTraP2, band interpolation and Boltzmann transport (16 atoms, 5 bands, 351 irreducible k-points): 9 s on 4 vCPUs (AMD EPYC).", "Together these used 56 vCPU-minutes."]}}